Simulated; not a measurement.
{"formula": "Zr4AlGe7", "space_group": "I-4m2", "property": "orbital make-up of the electronic states", "method": {"name": "r²SCAN, with Löwdin's projections of the states", "program": "our DFT code", "known_error": "In our tests on 61 crystals, our DFT code and VASP agreed within 0.05 eV on a centre and 1 point on a share nine times in ten, but another choice of orbitals often changes a share by 10 to 60% of itself, and typically moves a centre by 0.1 eV, or by 0.3 for an early metal's d and 0.7 for a metal's p."}, "notes": ["Our DFT code projects the states on free atoms' orbitals, made orthogonal by Löwdin's method, and our own script averages over energy, so counts and shares are approximate.", "A shell's centre is the mean energy of the middle 80% of its filled states, over all its element's atoms, and its marks are the means around their 10% and 90% points. Its count includes its share of the bonds, so a formally empty shell has one too.", "Energies are from the Fermi level, and states are counted down to −17 eV. A shell may have gaps between its marks, so its centre is a mean and needn't be a level. Weight in a distant band can pull a mark far out, and the centre too.", "Densities of states are of both spins, and are converged to about 5%, except beside narrow peaks and in dips. Those at the Fermi level are averaged over about 0.1 eV, so beside a steep edge they take in its tail.", "The rest of the states lies in shells that aren't named, such as most elements' outer s, or in no orbital, as between the atoms. Most metals' empty p shells aren't projected on, so their neighbours' counts and shares take in part of that weight."], "values": {"filled_shells": {"Zr 4d": {"electrons_per_atom": 3.3, "centre_eV": -2.54, "lower_mark_eV": -7.2, "upper_mark_eV": -0.7}, "Al 3p": {"electrons_per_atom": 2.0, "centre_eV": -3.87, "lower_mark_eV": -9.8, "upper_mark_eV": -0.9}, "Ge 4s": {"electrons_per_atom": 1.3, "centre_eV": -8.89, "lower_mark_eV": -11.5, "upper_mark_eV": -4.3}, "Ge 4p": {"electrons_per_atom": 2.7, "centre_eV": -3.46, "lower_mark_eV": -7.9, "upper_mark_eV": -1.4}}, "states_at_the_fermi_level_per_eV_per_atom": 0.19, "mean_states_per_eV_per_atom_in_ranges_from_the_fermi_level": {"−1.5 to 0 eV": 0.38, "−0.3 to 0 eV": 0.22, "0 to 0.3 eV": 0.21, "0 to 1.5 eV": 0.36}, "shares_at_the_fermi_level_percent": {"Zr 4d": 61, "Ge 4p": 28, "Al 3p": 4, "Ge 4s": 4, "the rest": 3}, "states_at_the_fermi_level_per_eV_per_atom_of_its_element": {"Zr 4d": 0.35, "Al 3p": 0.1, "Ge 4s": 0.012, "Ge 4p": 0.094}}, "structure": {"cell": {"a": 3.802, "c": 30.124}, "sites": [["Zr", "4e", 0, 0, 0.1776], ["Zr", "4f", 0, 0.5, 0.0743], ["Al", "2a", 0, 0, 0], ["Ge", "2b", 0, 0, 0.5], ["Ge", "2c", 0, 0.5, 0.25], ["Ge", "2d", 0, 0.5, 0.75], ["Ge", "4e", 0, 0, 0.347], ["Ge", "4f", 0, 0.5, 0.5925]], "relaxed_in": "r²SCAN", "starting_structure": "a calculated one, made by putting other elements into a structure from the Materials Project or the Crystallography Open Database and relaxing it with the learned potential PET-OMat"}, "ground_state": {"method": "r²SCAN", "program": "our DFT code", "energy_above_hull_meV_per_atom": 0, "magnetic_order": "none"}, "notes_on_the_results": {"notes": ["Within 1.5 eV of the Fermi level the density of states, per eV and atom and averaged over about 0.1 eV, is highest (0.60) at the lower end of that range. Within 1.5 eV of the Fermi level it is lowest (0.12) at +0.35 eV."]}, "run_times": {"this_property": ["Our DFT code, r²SCAN single point with density of states (12 atoms, 10×10×10 k-mesh, 17×17×17 k-mesh for the density of states): 1.8 min on 16 vCPUs (AMD EPYC)."]}}